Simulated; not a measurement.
{"formula": "Cu2CdGeTe2Se2", "space_group": "C2", "property": "point defect", "of": {"defect": "Cu vacancy"}, "method": {"name": "HSE06 supercell at one k-point, with the atoms held where r²SCAN+rVV10 left them after a search in PBEsol, and corrected for its size", "program": "VASP 6.6.1, with our DFT code for the band gap and the permittivities, and pydefect 0.10.1 for the correction"}, "notes": ["A shallow level's depth isn't the hybrid's own, since the model takes its mass and permittivity from the study in r²SCAN.", "The remaining notes are on the crystal's structure and ground state.", "The ground state's two gaps alone don't show whether spin–orbit coupling has inverted the bands.", "r²SCAN+rVV10 puts Cu's and Ag's filled d levels too high, so such a compound's gap is typically 0.6 to 1.1 eV too narrow, and can close."], "caution": "Some of these results are doubtful; see the notes after them.", "structure": {"cell": {"a": 12.835, "b": 5.953, "c": 5.943, "beta": 116.65}, "sites": [["Cu", "4c", 0.2498, 0, 0.2764], ["Cd", "2a", 0, 0.4912, 0], ["Ge", "2b", 0, 0.0285, 0.5], ["Te", "4c", 0.1401, 0.7749, 0.8708], ["Se", "4c", 0.1336, 0.2421, 0.3976]], "relaxed_in": "r²SCAN+rVV10", "starting_structure": "a calculated one from the Open Quantum Materials Database"}, "values": {"host_band_gap_eV": 0.79, "stable_charges": [0, -1], "transition_levels": [{"charges": "0/-1", "above_valence_band_eV": 0.04, "below_conduction_band_eV": 0.75, "kind": "shallow acceptor"}]}, "ground_state": {"method": "r²SCAN+rVV10", "program": "our DFT code", "energy_above_hull_meV_per_atom": 21, "magnetic_order": "none"}, "notes_on_the_results": {"notes": ["Charges from +1 to −1 were calculated, in a supercell of 48 atoms whose images lie 11.0 Å apart. There, at one mean-value k-point, away from Γ, VASP relaxed six defect structures with PBEsol, and then, with r²SCAN+rVV10, the best at each charge that the defect held. A relaxation stops, often at its first step in the second functional, once it is predicted to gain under 4 meV more in the first or 8 meV in the second, and that gain is counted. One that runs out of steps may have up to 50 meV left. The size correction (after Kumagai and Oba) uses a static permittivity of 12.5 to 13.6 by axis, from our DFT code's perturbation theory with r²SCAN. That functional gives this crystal a direct gap of only 0.20 eV, so the permittivity is a rough one, from a coarse k-mesh that avoids the points of high symmetry.", "VASP then ran HSE06 on two of the defect's structures and on the perfect cell, with the atoms held. Those are the states that were stable in r²SCAN or might become so, and the hybrid hasn't tested any other charge. The valence-band top is the perfect cell's highest level, moved by r²SCAN's step from its k-point to the true top, and the gap of 0.8 eV is HSE06's by our DFT code. These values leave out spin–orbit coupling, which narrows the ground state's gap by 0.07 eV.", "As the Fermi level rises through the gap, the defect's charge goes from 0 to −1. (0/−1) is shallow: no deeper state of its hole was found, and a hydrogen-like model with a calculated band mass of 0.49 free-electron masses binds it by roughly 0.038 eV. No positive state was found to be stable in the gap.", "Counting from the valence-band top, the study from r²SCAN+rVV10's energies, in the same gap, has (0/−1) shallow, about 0.038 eV from the valence-band top by a hydrogen-like model.", "At a charge of −1, its 2 nearest Se (at first 2.40 Å away) move about 0.1 Å inwards, and its 2 nearest Te (at first 2.56 Å away) move about 0.2 Å inwards.", "In HSE06 some of the charge is in a band at a charge of 0, so that state is left out.", "These further numbers aren't settled. A state at a charge of 0 isn't counted, since some of the charge is in a band. If it is counted, then by HSE06's own states, at 0 and −1, (0/−1) lies 0.03 eV inside the valence band. The energy of so spread a hole depends on the cell. At its one k-point, the perfect crystal's highest filled level lies 0.21 eV below the valence-band top, and the hole gains up to 0.11 eV by exchange with itself."], "on_the_method": {"known_error": "This sort of defect wasn't checked systematically, but donors' levels deeper than 0.1 eV were 0.3 eV from measured ones on average, and anion vacancies' 0.5 eV."}}, "run_times": {"this_property": ["Our DFT code, r²SCAN single point, 2 runs (8 atoms): 12 s (48 k-points) and 20 s (200 k-points) on 4 vCPUs (AMD EPYC).", "Our DFT code, r²SCAN single point with band energies (8 atoms, 135 k-points, bands at 179 k-points): 12 s on 16 vCPUs (Intel Xeon).", "Our DFT code, r²SCAN single point with band energies (8 atoms, 135 k-points, bands at 5 k-points): 14 s on 4 vCPUs (AMD EPYC).", "Our DFT code, HSE06 single point with band energies, 2 runs (8 atoms, 75 k-points): 2.1 min (bands at 1 k-point) and 2.5 min (bands at 5 k-points) on 16 vCPUs (AMD EPYC).", "Our DFT code, HSE06 single point (8 atoms, 75 k-points): 99 s on 16 vCPUs (AMD EPYC).", "Our DFT code, r²SCAN single point with band energies (8 atoms, 5×5×5 k-mesh, bands at 4 k-points): 20 s on 4 vCPUs (AMD EPYC).", "Our DFT code, r²SCAN DFPT permittivity and Born charges with their ground state (8 atoms, 42 k-points): 3.2 min on 16 vCPUs (AMD EPYC).", "Our DFT code, r²SCAN DFPT Γ-point phonons with their ground state (8 atoms, 42 k-points): 15 min on 16 vCPUs (AMD EPYC).", "pydefect, finite-size charge corrections, 6 runs: 2 to 3 s each on 4 vCPUs (AMD EPYC), summing to 13 s.", "Its runs, timed or not, include those on the perfect crystal, and the semilocal search for the defect's structures."]}}